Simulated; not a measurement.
{"formula": "HfS2", "space_group": "R-3m", "property": "point defect", "of": {"defect": "Nb on Hf's site"}, "method": {"name": "HSE06 supercell at one k-point, with the atoms held where r²SCAN+rVV10 left them after a search in PBEsol, and corrected for its size", "program": "VASP 6.6.1, with our DFT code for the band gap and the permittivities, and pydefect 0.10.1 for the correction", "known_error": "Twenty donors' levels were 0.13 eV from measured ones on average, but the eight deeper than 0.1 eV were 0.3 off and the worst 1.2."}, "notes": ["Charges from +1 to −3 were calculated, in a supercell of 48 atoms whose images lie 10.3 Å apart. There, at one mean-value k-point, away from Γ, VASP relaxed 18 defect structures with PBEsol, and then, with r²SCAN+rVV10, the best at each charge that the defect held. A relaxation stops, often at its first step in the second functional, once it is predicted to gain under 4 meV more in the first or 8 meV in the second, and that gain is counted. One that runs out of steps may have up to 50 meV left. The size correction (after Kumagai and Oba) uses a static permittivity of 5 to 36 by axis.", "Where Nb has a partly filled d or f shell, its levels are less sure, since its structures and spins are r²SCAN's, and a hybrid too can misplace such a shell.", "Each charge's spin was chosen in PBEsol, at a k-point that splits degenerate levels, so a higher one may be the true one. Only the nearest neighbours are listed, so longer bonds may be left out.", "The remaining notes are on the crystal's structure and ground state.", "The gap in r²SCAN+rVV10 is typically 20 to 30% too narrow, by our tests."], "caution": "The crystal's structure or ground state is in some doubt; see the notes after the results.", "structure": {"cell": {"a": 3.633, "c": 18.021}, "sites": [["Hf", "3a", 0, 0, 0], ["S", "6c", 0, 0, 0.2536]], "relaxed_in": "r²SCAN+rVV10", "starting_structure": "a calculated one from the Alexandria database"}, "values": {"host_band_gap_eV": 1.78, "stable_charges": [1, 0, -1], "transition_levels": [{"charges": "+1/0", "above_valence_band_eV": 1.02, "below_conduction_band_eV": 0.76}, {"charges": "0/-1", "above_valence_band_eV": 1.57, "below_conduction_band_eV": 0.2}]}, "ground_state": {"method": "r²SCAN+rVV10", "program": "our DFT code", "energy_above_hull_meV_per_atom": 7, "magnetic_order": "none"}, "notes_on_the_results": {"notes": ["VASP then ran HSE06 on five of the defect's structures and on the perfect cell, with the atoms held. Those are the states that were stable in r²SCAN or might become so, and the hybrid hasn't tested any other charge. The valence-band top is the perfect cell's highest level, moved by r²SCAN's step from its k-point to the true top, and the gap of 1.8 eV is HSE06's by our DFT code. These values leave out spin–orbit coupling, which hardly changes the ground state's gap.", "As the Fermi level rises through the gap, the defect's charge goes from +1 to 0, then −1. (+1/0) lies 1.02 eV above the valence-band top and 0.76 eV below the conduction-band bottom. (0/−1) lies 1.57 eV above the valence-band top and 0.20 eV below the conduction-band bottom.", "Counting from the valence-band top, the study from r²SCAN+rVV10's energies, in the same gap, has (+1/0) at 1.06 eV; (0/−1) unsettled at 1.60 eV. That study's energy at a charge of 0 isn't plain r²SCAN's, whose self-interaction tends to spread a carrier. The trapped electron's energy is taken from its orbital, as calculated in the same structure without that carrier.", "At a charge of +1, it has 6 S at 2.48 Å, where Hf had 6 S at 2.54 Å. At a charge of 0, with one unpaired electron and 83% of the atoms' spin on one Nb, it has 6 S at 2.48 to 2.53 Å, where Hf had 6 S at 2.54 Å. At a charge of −1, with two unpaired electrons and 82% of the atoms' spin on one Nb, it has 6 S at 2.54 to 2.59 Å, where Hf had 6 S at 2.54 Å.", "With self-interaction taken out, the study in r²SCAN traps an electron 0.72 eV from the conduction-band bottom, at a charge of 0. Methods can differ by half an eV or more on such a carrier, even on one structure.", "The remaining notes are on the crystal's structure and ground state.", "The crystal lies 7 meV per atom above another structure of this formula, in space group P-3m1."]}, "run_times": {"this_property": ["Our DFT code, r²SCAN single point, 2 runs (3 atoms): 3 s (196 k-points) and 4 s (500 k-points) on 4 vCPUs (AMD EPYC).", "Our DFT code, r²SCAN single point with band energies, 3 runs (3 atoms): from 5 s (196 k-points, bands at 16 k-points) to 6 s (196 k-points, bands at 99 k-points) on 4 vCPUs (AMD EPYC), summing to 16 s.", "Our DFT code, HSE06 single point with band energies (3 atoms, 256 k-points, bands at 3 k-points): 31 s on 16 vCPUs (AMD EPYC).", "Our DFT code, r²SCAN DFPT Γ-point phonons, permittivity and Born charges with their ground state (3 atoms, 242 k-points, further k-points of its own for the field's response): 21 s on 4 vCPUs (AMD EPYC).", "pydefect, finite-size charge corrections, 28 runs: 2 to 4 s each on 4 vCPUs, summing to 71 s.", "Its runs, timed or not, include those on the perfect crystal, and the semilocal search for the defect's structures."]}}